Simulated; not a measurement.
{"formula": "KAgZnS2", "space_group": "Cmme", "property": "effective masses", "method": {"name": "r²SCAN+rVV10 without spin–orbit coupling or phonons, as the bare bands' conductivity masses, averaged over each edge's carriers at 300 K", "program": "The DFT code and BoltzTraP2 26.3.1", "known_error": "In our tests against HSE06 with spin–orbit coupling, r²SCAN's mean masses were 8% off for the electrons of 12 semiconductors and 13% off for the holes of nine, which were mostly too light."}, "notes": ["A carrier's mass is the harmonic mean over directions.", "The distance to the next band is the least at one k-point, among the states within 0.1 eV of the edge.", "The remaining notes are on the crystal's structure and ground state.", "r²SCAN+rVV10 puts Cu's and Ag's filled d levels too high, so such a compound's gap is typically 0.6 to 1.1 eV too narrow, and can close."], "structure": {"cell": {"a": 5.749, "b": 13.104, "c": 6.248}, "sites": [["K", "4g", 0, 0.25, 0.2627], ["Ag", "4c", 0, 0, 0], ["Zn", "4b", 0.25, 0, 0.5], ["S", "8m", 0, 0.109, 0.6974]], "relaxed_in": "r²SCAN+rVV10", "starting_structure": "a calculated one from the Alexandria database"}, "values": {"electron_mass_mₑ": 0.4, "electron_masses_by_direction_mₑ": {"along b": 0.33, "along a": 0.42, "along c": 0.47}, "electron_density_of_states_mass_mₑ": 0.39, "effective_density_of_conduction_states_at_300_K_per_cm3": 6.2e+18, "conduction_bottom_at": "Γ", "distance_to_the_next_conduction_band_eV": 0.76, "hole_mass_mₑ": 0.66, "hole_masses_by_direction_mₑ": {"along a": 0.3, "along c": 1.5, "along b": 1.9}, "hole_density_of_states_mass_mₑ": 0.91, "effective_density_of_valence_states_at_300_K_per_cm3": 2.2e+19, "valence_top_at": "Γ", "distance_to_the_next_valence_band_eV": 0.81}, "ground_state": {"method": "r²SCAN+rVV10", "program": "dft", "energy_above_hull_meV_per_atom": 32, "magnetic_order": "none"}, "notes_on_the_results": {"notes": ["The remaining notes are on the crystal's structure and ground state.", "The crystal's relaxation began in space group P2/c with 10 atoms in the primitive cell, and ended within 0.03 Å of the higher symmetry of space group Cmme."]}, "run_times": {"this_property": ["r²SCAN+rVV10 single point with band energies, 5 runs (10 atoms, 48 k-points): from 7 s (bands at 77 k-points) to 16 s (bands at 320 k-points) on 16 vCPUs (Intel Xeon), summing to 60 s.", "BoltzTraP2, band interpolation and Boltzmann transport (10 atoms, 2 bands, 553 irreducible k-points): 7 s on 4 vCPUs (AMD EPYC).", "Together these used 16 vCPU-minutes."]}}